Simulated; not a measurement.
{"formula": "MgSO4·H2O", "space_group": "C2/c", "property": "point defect", "of": {"defect": "O vacancy", "site": ["O", "4e", 0, 0.8812, 0.25]}, "method": {"name": "DD-RSH-CAM supercell at one k-point, with the atoms held where r²SCAN left them after a search in PBEsol, and corrected for its size", "program": "VASP 6.6.1, with our DFT code for the band gap and the permittivities, and pydefect 0.10.1 for the correction", "known_error": "Seven anion vacancies' levels were 0.2 eV from measured ones on average."}, "notes": ["Only the nearest neighbours are listed, so longer bonds may be left out.", "In our tests on nine oxides of Zn, Cd or main-group metals, DD-RSH-CAM's gap was always wider than the measured one, by 0.7 eV on average. So this gap may be too wide, and levels may lie nearer one edge or both than is given.", "The remaining notes are on the crystal's structure and ground state.", "The gap in r²SCAN is typically 20 to 30% too narrow, by our tests."], "caution": "Some of these results are doubtful; see the notes after them.", "values": {"host_band_gap_eV": 10.79, "stable_charges": [2, 0], "further_charges_may_be_stable": true, "transition_levels": [{"charges": "+2/0", "above_valence_band_eV": 4.46, "below_conduction_band_eV": 6.34}]}, "structure": {"cell": {"a": 6.783, "b": 7.775, "c": 7.507, "beta": 116.09}, "sites": [["Mg", "4c", 0.25, 0.25, 0], ["H", "8f", 0.0875, 0.0439, 0.7057], ["S", "4e", 0, 0.4113, 0.25], ["O", "4e", 0, 0.8812, 0.25], ["O", "8f", 0.0259, 0.3037, 0.1013], ["O", "8f", 0.1972, 0.477, 0.8466]], "relaxed_in": "r²SCAN", "starting_structure": "a measured one from the Crystallography Open Database"}, "ground_state": {"method": "r²SCAN", "program": "our DFT code", "energy_above_hull_meV_per_atom": 0, "magnetic_order": "none"}, "notes_on_the_results": {"notes": ["Charges from +2 to 0 were calculated, in a supercell of 90 atoms whose images lie 10.3 Å apart. There, at one mean-value k-point, away from Γ, VASP relaxed ten defect structures with PBEsol, and then, with r²SCAN, the best at each charge that the defect held. A relaxation stops, often at its first step in the second functional, once it is predicted to gain under 4 meV more in the first or 8 meV in the second, and that gain is counted. One that runs out of steps may have up to 50 meV left. The size correction (after Kumagai and Oba) uses a static permittivity of 4.5 to 7.8 by axis. Of three sites it is on the one that is lowest at a charge of +2, by 0.29 and 0.59 eV in PBEsol. Its other charges were started only there, and on another site its levels may differ.", "VASP then ran DD-RSH-CAM on three of the defect's structures and on the perfect cell, with the atoms held. Those are the states that were stable in r²SCAN or might become so, and the hybrid hasn't tested any other charge. The valence-band top is the perfect cell's highest level, moved by r²SCAN's step from its k-point to the true top, and the gap of 10.8 eV is DD-RSH-CAM's by our DFT code. DD-RSH-CAM's share of exact exchange falls from 100% at short range to 42% at long range, which is the inverse of the crystal's electronic permittivity, and is half way between at 0.3 Å.", "As the Fermi level rises through the gap, the defect's charge goes from +2 to 0. (+2/0) lies 4.46 eV above the valence-band top and 6.34 eV below the conduction-band bottom. It takes more than one electron at once (negative U), and there the charge +1 lies 2.31 eV higher. No negative state was found to be stable in the gap.", "Counting from the valence-band top, the study from r²SCAN's energies, in HSE06's gap of 7.7 eV, has (+2/0) at 2.32 eV. That puts (+2/0) 5.35 eV below HSE06's conduction-band bottom.", "At a charge of +2, one H atom nearby moves 1.8 Å away from the site, and then has 1 O at 1.00 Å, while one other H atom moves 1.8 Å away from the site. At a charge of 0, its 2 nearest H (at first 0.99 Å away) move about 0.6 Å inwards.", "At a charge of +2, DD-RSH-CAM leaves a force of 1.3 eV/Å, net of any in the perfect cell, on an atom, so that state might gain up to some tenths of an eV by relaxing.", "No run was made at a negative charge, since the search stops where PBEsol shows no level of the defect's own for more electrons, so such a state isn't ruled out."]}, "run_times": {"this_property": ["Our DFT code, r²SCAN DFPT permittivity and Born charges with their ground state (18 atoms, 63 k-points, further k-points of its own for the field's response): 8 s on 16 vCPUs (AMD EPYC).", "Our DFT code, RPA@r²SCAN dielectric matrix at one q-point with its ground state (18 atoms, 3 k-points, 742 empty bands, 150 eV screening cutoff): 13 s on 16 vCPUs (Intel Xeon).", "Our DFT code, DD-RSH-CAM single point (18 atoms, 30 k-points): 22 s on 16 vCPUs (Intel Xeon).", "Our DFT code, r²SCAN single point (18 atoms, 63 k-points): 14 s on 4 vCPUs (Intel Xeon).", "Our DFT code, HSE06 single point (18 atoms, 30 k-points): 28 s on 16 vCPUs (Intel Xeon).", "Our DFT code, r²SCAN single point with band energies (18 atoms, 135 k-points, bands at 4 k-points): 21 s on 4 vCPUs (Intel Xeon).", "Our DFT code, r²SCAN DFPT Γ-point phonons, permittivity and Born charges with their ground state (18 atoms, 63 k-points, further k-points of its own for the field's response): 24 s on 16 vCPUs (AMD EPYC).", "pydefect, finite-size charge corrections, 11 runs: 2 s each on 4 vCPUs, summing to 22 s.", "Its runs, timed or not, include those on the perfect crystal, and the semilocal search for the defect's structures."]}}